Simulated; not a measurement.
{"material": "amorphous Si₆₃H₂₈C₉ at 2.246 g/cm³", "family": "covalent amorphous films", "design": {"base": "Si", "second": "C", "second_percent": 9, "third": "H", "third_percent": 28, "fourth": null, "fourth_percent": 0, "packing": 101}, "nominal_atomic_percent": {"C": 9.0, "H": 28.0, "Si": 63.0}, "method": "One cell of this glass, which learned potentials quenched from the melt and DFT then relaxed. One cell's values scatter about the glass's. Springs hindered gas molecules from forming while it was hot, and where there is Si they also hinder any O from bonding to C or H. The density is an input. So fast a quench leaves far more dangling bonds than a real film has, and the composition may really crystallise or unmix. VASP then calculated the cells in r²SCAN+rVV10 at one k-point, without spin. A cell counts as relaxed if no force is over 0.15 eV/Å. A learned potential proposes how the ions follow a strain or a field, and directions in which it slides are pinned. That can leave one cell's modulus a fifth too high. The moduli are Voigt's averages, an upper bound. Neighbours are counted within 0.4 Å of the sum of their covalent radii but not across four-membered rings, and their means are over the atoms other than hydrogen. The mean bond length averages each kind of bond's median, and leaves out bonds to hydrogen. The formation energy is from the elements' crystals and molecules, whose runs had their own cutoff and k-meshes, with no correction. The electrons' responses are plain r²SCAN's. The spectrum is of independent electrons on a finer mesh, with the empty bands raised by HSE06's shift. The index is at 633 nm, from ε∞ in a finite field, with that spectrum's dispersion. A defect's absorption can pull a cell's index below √ε∞.", "check_against_measurements": {"summary": "Against measurements on deposited films, at their measured densities, this method's mean error, and its root-mean-square error in a change, were: Young's modulus 15% high and 31% (9 cases, and 4 with no value); index 31% high and 76% (10 cases, and 7 with no value); dielectric constant κ 4% low and 23% (13 cases, and 1 with no value). Over amorphous materials of all sorts, they were 1% high and 2% for 50 bond lengths, and 1% high and 13% for 53 coordination numbers. The index did no better than predicting no change. No formation energy or thermal conductivity was compared.", "properties": {"Young's modulus": {"bar": "missed, with an error in a change of 31%, against a bar of 22% and 143% for predicting no change", "least_change_taken_as_resolved": "37%"}, "dielectric constant κ": {"bar": "missed, with an error in a change of 23%, against a bar of 15% and 40% for predicting no change", "least_change_taken_as_resolved": "27%"}, "mean bond length": {"bar": "missed, with an error in a change of 2.7% among films, against a bar of 2% and 22% for predicting no change", "least_change_taken_as_resolved": "4%"}, "mean coordination number": {"bar": "missed, with an error in a change of 13% (15% among films), against a bar of 10% and 69% for predicting no change", "least_change_taken_as_resolved": "17%"}}, "failed": {"refractive index": "an error in a change of 76%, against a bar of 3.5% and 18% for predicting no change"}}, "caution": "Some of these results are doubtful; see the notes after them.", "doubts": ["Its gap in r²SCAN is under 0.25 eV on the spectrum's finer mesh, and defect levels often inflate such a cell's ε∞, which here is 14.7."], "atoms_in_the_cell": {"C": 11, "H": 34, "Si": 77}, "density_g_per_cm3": 2.246, "youngs_modulus_gpa": 108.968, "mean_coordination": 4.045, "mean_bond_length_angstrom": 2.287, "formation_energy_ev_per_atom": 0.173, "pressure_gpa": 4.3, "bulk_modulus_gpa": 81.139, "shear_modulus_gpa": 42.693, "electronic_dielectric_constant": 14.676, "hse06_gap_between_levels_at_gamma_ev": 0.499, "failures": [], "structure_from_the_learned_potential": {"cubic_cell_side_angstrom": 11.986, "positions_angstrom": {"C": [[3.466, 11.663, 1.879], [5.129, 7.954, 5.566], [7.669, 5.927, 3.426], [4.214, 3.132, 0.915], [3.867, 10.23, 2.191], [0.925, 4.92, 2.785], [2.246, 2.245, 3.16], [6.722, 8.837, 3.206], [1.851, 4.763, 1.572], [1.344, 8.629, 4.61], [4.34, 5.758, 3.257]], "H": [[4.58, 9.849, 1.456], [1.127, 9.901, 1.451], [5.001, 5.841, 4.108], [4.56, 2.125, 0.683], [4.69, 7.279, 6.294], [5.755, 7.355, 4.921], [4.338, 10.177, 3.172], [7.025, 4.716, 1.264], [2.711, 5.411, 1.724], [1.207, 8.202, 5.6], [8.459, 5.235, 3.15], [3.848, 7.102, 0.263], [0.784, 8.051, 3.878], [7.053, 9.061, 4.219], [6.741, 5.375, 3.355], [2.399, 8.623, 4.353], [3.727, 6.655, 3.188], [3.341, 8.811, 7.014], [3.014, 9.551, 2.189], [4.808, 3.486, 1.758], [6.743, 9.767, 2.641], [10.81, 6.64, 2.082], [1.089, 7.662, 1.639], [5.684, 8.525, 3.24], [9.997, 11.014, 0.702], [2.919, 6.653, 5.282], [4.34, 0.328, 1.952], [3.703, 4.892, 3.406], [1.295, 5.748, 3.403], [3.106, 11.741, 0.849], [7.824, 6.207, 4.468], [4.334, 8.411, 4.985], [0.994, 9.657, 4.616], [4.918, 5.638, 2.343]], "Si": [[9.924, 9.748, 5.347], [4.614, 1.575, 8.921], [0.964, 3.385, 4.003], [3.738, 3.634, 6.241], [1.884, 0.597, 10.282], [6.814, 1.671, 1.563], [5.032, 6.472, 11.586], [5.971, 1.084, 7.135], [7.64, 1.085, 10.437], [4.634, 4.167, 11.402], [3.221, 10.117, 7.724], [0.636, 10.647, 10.238], [1.965, 8.839, 10.732], [8.896, 7.729, 8.877], [1.202, 5.239, 11.834], [7.849, 10.654, 6.036], [8.384, 4.639, 10.546], [11.018, 7.098, 8.1], [0.817, 7.498, 0.181], [10.918, 1.612, 9.159], [2.689, 5.656, 6.334], [7.837, 3.632, 0.646], [4.006, 9.74, 9.873], [0.82, 0.563, 6.044], [10.705, 5.582, 4.955], [9.886, 8.177, 2.001], [11.081, 4.773, 7.809], [8.864, 10.459, 1.501], [5.954, 8.863, 8.908], [2.711, 4.579, 10.05], [6.002, 3.269, 5.928], [6.089, 2.926, 10.03], [7.746, 11.826, 8.264], [10.358, 10.201, 10.492], [8.808, 6.862, 11.014], [6.955, 7.583, 0.243], [9.373, 1.921, 5.712], [10.403, 1.554, 2.474], [0.937, 9.991, 8.044], [7.838, 7.297, 6.848], [10.561, 9.952, 3.166], [4.714, 11.229, 6.364], [5.921, 2.047, 3.862], [0.389, 10.992, 2.145], [9.416, 4.169, 6.286], [7.352, 4.969, 6.793], [3.601, 2.082, 4.471], [2.141, 0.318, 3.036], [11.503, 0.589, 0.735], [9.967, 0.49, 10.945], [11.075, 5.245, 2.719], [1.083, 2.028, 11.898], [10.345, 3.74, 9.701], [4.163, 11.952, 10.497], [10.04, 7.54, 6.005], [11.503, 3.74, 11.652], [9.809, 0.54, 7.514], [7.592, 0.622, 4.745], [10.577, 8.21, 11.789], [8.039, 9.833, 9.595], [1.081, 1.476, 8.239], [2.84, 2.937, 8.319], [6.105, 0.049, 11.884], [0.64, 4.691, 6.021], [5.184, 6.713, 9.29], [11.312, 10.933, 6.714], [6.149, 9.142, 6.564], [11.38, 1.776, 4.541], [2.973, 6.358, 8.512], [7.223, 9.91, 11.857], [6.672, 4.875, 8.97], [7.713, 7.484, 2.409], [8.425, 0.417, 2.6], [2.887, 11.969, 5.188], [10.023, 3.621, 1.485], [1.147, 7.8, 8.788], [2.472, 3.016, 1.478]]}}, "structure_relaxed_by_dft": {"cubic_cell_side_angstrom": 11.986, "positions_angstrom": {"C": [[3.416, 11.631, 1.83], [5.195, 7.873, 5.583], [7.693, 5.975, 3.477], [4.219, 3.1, 0.931], [3.801, 10.182, 2.119], [0.937, 4.929, 2.78], [2.199, 2.225, 3.157], [6.666, 8.898, 3.211], [1.868, 4.76, 1.567], [1.362, 8.677, 4.608], [4.354, 5.749, 3.246]], "H": [[4.54, 9.815, 1.395], [1.056, 9.833, 1.408], [4.98, 5.855, 4.124], [4.566, 2.087, 0.707], [4.822, 7.153, 6.317], [5.843, 7.331, 4.903], [4.234, 10.101, 3.12], [7.036, 4.744, 1.32], [2.752, 5.378, 1.72], [1.233, 8.261, 5.608], [8.472, 5.291, 3.136], [3.809, 7.079, 0.252], [0.777, 8.095, 3.891], [7.025, 9.183, 4.204], [6.765, 5.411, 3.492], [2.415, 8.648, 4.328], [3.756, 6.655, 3.115], [3.376, 8.731, 7.009], [2.941, 9.507, 2.07], [4.813, 3.471, 1.775], [6.66, 9.804, 2.599], [10.763, 6.569, 1.937], [1.056, 7.638, 1.712], [5.628, 8.576, 3.288], [9.876, 10.98, 0.633], [2.92, 6.718, 5.271], [4.307, 0.281, 1.898], [3.693, 4.901, 3.409], [1.3, 5.765, 3.399], [3.041, 11.728, 0.803], [7.936, 6.273, 4.502], [4.35, 8.299, 5.04], [1.03, 9.716, 4.604], [4.965, 5.582, 2.356]], "Si": [[9.896, 9.754, 5.337], [4.618, 1.593, 8.892], [0.947, 3.401, 4.025], [3.756, 3.676, 6.222], [1.839, 0.599, 10.245], [6.825, 1.659, 1.631], [5.01, 6.433, 11.618], [5.97, 1.033, 7.139], [7.638, 1.083, 10.448], [4.632, 4.128, 11.408], [3.234, 10.074, 7.656], [0.64, 10.632, 10.181], [1.977, 8.857, 10.778], [8.897, 7.664, 8.918], [1.206, 5.256, 11.833], [7.861, 10.648, 6.075], [8.381, 4.623, 10.587], [11.026, 7.138, 8.102], [0.837, 7.51, 0.236], [10.915, 1.659, 9.158], [2.717, 5.704, 6.314], [7.815, 3.637, 0.689], [3.995, 9.768, 9.843], [0.823, 0.57, 6.046], [10.721, 5.589, 4.922], [9.832, 8.232, 1.991], [11.099, 4.812, 7.795], [8.783, 10.425, 1.464], [5.963, 8.866, 8.909], [2.721, 4.604, 10.042], [6.021, 3.246, 5.968], [6.098, 2.914, 10.032], [7.753, 11.83, 8.316], [10.362, 10.264, 10.55], [8.813, 6.851, 11.063], [6.924, 7.57, 0.257], [9.38, 1.895, 5.745], [10.422, 1.522, 2.508], [0.958, 9.978, 7.994], [7.9, 7.266, 6.872], [10.546, 9.982, 3.157], [4.735, 11.186, 6.279], [5.917, 2.037, 3.894], [0.379, 10.966, 2.099], [9.451, 4.158, 6.275], [7.397, 4.955, 6.829], [3.583, 2.12, 4.468], [2.115, 0.291, 3.028], [11.512, 0.606, 0.745], [9.977, 0.555, 10.961], [11.078, 5.259, 2.675], [1.082, 2.036, 11.885], [10.356, 3.791, 9.692], [4.143, 0.004, 10.487], [10.074, 7.543, 5.99], [11.498, 3.749, 11.654], [9.81, 0.515, 7.555], [7.593, 0.605, 4.767], [10.593, 8.212, 11.788], [8.083, 9.82, 9.587], [1.078, 1.54, 8.215], [2.846, 2.984, 8.306], [6.093, 0.076, 11.9], [0.669, 4.714, 6.017], [5.205, 6.717, 9.329], [11.311, 10.93, 6.703], [6.199, 9.104, 6.567], [11.379, 1.799, 4.575], [2.999, 6.387, 8.503], [7.16, 9.903, 11.803], [6.683, 4.874, 9.0], [7.66, 7.522, 2.439], [8.449, 0.359, 2.646], [2.901, 0.029, 5.176], [10.017, 3.591, 1.505], [1.175, 7.807, 8.847], [2.469, 3.0, 1.482]]}}, "notes_on_the_results": {"known_limit": "A later test found that the cells of amorphous Si₆₃H₂₈C₉ at 2.246 g/cm³ (a packing of 101) have partly unmixed. On average, Si is 93% of the atoms in a cell's richer half and 42% in the other, where a random mix would give about 70% and 56%. The means over the cells may therefore depend on their size, and needn't be a uniform film's. "}, "run_times": ["melt and quenches on learned NEPs in LAMMPS, and an anneal on PET-MAD-S 1.6, 6 runs (121 to 122 atoms): 3,312 to 3,538 s each on 4 vCPUs (Intel Xeon).", "r²SCAN+rVV10 relaxation in VASP, 6 runs (121 to 122 atoms): 585 to 937 s each on 16 vCPUs (AMD EPYC, Intel Xeon).", "r²SCAN response to a field in VASP, 2 runs (122 atoms): 3,544 to 4,075 s each on 16 vCPUs (AMD EPYC).", "r²SCAN+rVV10 force constants in VASP, 2 runs (122 atoms): 687 to 867 s each on 16 vCPUs (AMD EPYC).", "r²SCAN+rVV10 elastic constants in VASP, 6 runs (121 to 122 atoms): 904 to 1,524 s each on 16 vCPUs (AMD EPYC).", "HSE06 levels in VASP, 4 runs (121 to 122 atoms): 118 to 183 s each on 16 vCPUs (AMD EPYC).", "r²SCAN optical spectrum in VASP, 4 runs (121 to 122 atoms): 515 to 1,234 s each on 16 vCPUs (AMD EPYC, Intel Xeon).", "r²SCAN response to a field in VASP, with no result, 2 runs: 64 to 84 s each on 16 vCPUs (AMD EPYC, Intel Xeon)."]}